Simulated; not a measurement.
{"formula": "Y2CuO4", "space_group": "I4/mmm", "property": "band gap", "method": {"name": "HSE06, without phonons or spin–orbit coupling", "program": "dft", "known_error": "In our tests on nine magnetic oxides of copper, HSE06's gap was always wider than the measured one, by 1.4 eV on average."}, "notes": ["Whether the gap is direct is judged in the zone of the magnetic cell, which is twice as large as the crystal's primitive cell and folds its bands.", "Excitations within a partly filled d shell can absorb light far below this gap.", "The remaining notes are on the crystal's structure and ground state.", "r²SCAN can choose the wrong magnetic order, or give one to a crystal that really has none."], "caution": "The crystal's structure or ground state is in some doubt; see the notes after the results.", "structure": {"cell": {"a": 3.845, "c": 11.627}, "sites": [["Y", "4e", 0, 0, 0.3488], ["Cu", "2a", 0, 0, 0], ["O", "4c", 0, 0.5, 0], ["O", "4d", 0, 0.5, 0.25]], "relaxed_in": "r²SCAN", "starting_structure": "a calculated one from the Open Quantum Materials Database"}, "values": {"band_gap_eV": 2.57, "gap_type": "indirect", "least_direct_gap_eV": 3.22, "sizes_of_the_largest_moments_within_atomic_spheres_μB": {"Cu": 0.66}}, "ground_state": {"method": "r²SCAN", "program": "dft", "energy_above_hull_meV_per_atom": 31, "band_gap_eV": 0.34, "magnetic_order": "antiferromagnetic"}, "notes_on_the_results": {"notes": ["The remaining notes are on the crystal's structure and ground state.", "Another structure of this formula, one from the Materials Project in space group Cmce, lies 11 meV per atom below the crystal."]}, "run_times": {"this_property": ["HSE06 single point with band energies (14 atoms, 36 k-points, bands at 7 k-points, spin-polarised): 31 s on 16 vCPUs (AMD EPYC)."]}}